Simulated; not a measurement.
{"material": "amorphous Lu₂O₃ on SiGe", "family": "amorphous insulators on silicon, germanium and other cubic channels", "design": {"channel": "SiGe", "host": "Lu", "guest": null, "share": 0.2, "nitrogen": 0}, "what": "one periodic stack of amorphous Lu₂O₃ and SiGe(001), with two interfaces", "formula": "Lu46Ge44O85Si44", "method": "A stack is periodic, with two abrupt interfaces on SiGe(001), and has no native oxide, interlayer, hydrogen or fixed charge. The insulator has just enough extra anions to take the electrons of the faces' cut bonds. The channel is an unstrained, ordered cell of eight atoms, and not a random alloy. The insulator was melted and quenched between the faces by the learned potential PET-MAD, with every mass set to 25 u, under restraints that keep the channel whole, its back bonds free of anions, the anions apart and the film unpolarised. Then r²SCAN relaxed it for up to about eight steps at one k-point, with the channel's inner planes held, and lined up the two sides by the potentials at their atoms. The insulator's edges are medians over 6 cells of the glass alone, which PET-MAD quenched and r²SCAN relaxed. They are from PBE0 with 1/ε∞ of exact exchange, in one snapshot of PET-MAD's zero-point and 300 K vibrations. The channel's edges are HSE06's at r²SCAN's lattice, with the valence edge raised as spin–orbit coupling raises r²SCAN's. The code is our DFT code, but for the channel's lattice and spin–orbit shift and the glass's ε∞, which are VASP's.", "check_against_measurements": {"summary": "This method failed its check, against internal photoemission from one group on 12 channels and photoemission from seven groups on silicon. Between channels, a change in the insulator's conduction edge over the channel's valence edge was 0.68 eV off (root mean square), where 0.5 was allowed and predicting no change gives 0.70. A change of insulator was 0.69 eV off for electrons, against 0.64, and 0.87 for holes, against 0.92. Without silica, both were about twice as far off as predicting no change. Against internal photoemission, the conduction edges of insulators other than silica lay 0.5 eV too low on silicon, on average, and 0.5 eV too high on germanium. Barriers for holes were 0.7 eV too high on average, and Al₂O₃'s and HfO₂'s on silicon 0.9 to 2.3 eV too high. Nine of the alloy channels weren't compared, SiGe among them. The channel's gap, which the barrier for electrons subtracts, is unchecked, as are the density, the permittivity and the bonds.", "properties": {}}, "caveats": ["The potential feels no long-range field, and it sets where the ions near the interface end up, and so the interface's dipole. Melting eight pairs again in r²SCAN moved their mean barriers by up to 0.7 eV, and the standard errors leave that out.", "A stack has a gap if r²SCAN gives it over 0.3 eV at its one k-point. The others are averaged in, and the mean is unsound if they are the majority.", "By our own rule, a cell is partly crystallised if its cations' strongest Bragg peak is over half a perfect crystal's. Glassy ones have 0.15 to 0.4 of it, and some lie between.", "The hybrid's gaps of these glasses can miss those of real films by about 2 eV either way. Silica's is 9.9 eV against a measured 8.9 (Afanas'ev and Stesmans, 2000)."], "this_stack": {"electron_barrier_ev": 2.074, "hole_barrier_ev": 2.539, "r2scan_gap_at_one_k_point_ev": 0.944}, "mean_of_all_stacks": {"electron_barrier_ev": 2.129, "hole_barrier_ev": 2.485, "percent_with_a_gap": 90.0}, "partly_crystallised": false, "strongest_bragg_peak_of_the_cations": 0.454, "mean_atom_of_the_channel_faces": {"bonds_to_insulator_anions": 1.938, "bonds_to_insulator_cations": 0.0, "bonds_along_the_face": 0.0, "share_with_under_four_bonds": 0.062}, "largest_force_left_ev_angstrom": 0.64, "quench_ps": 14.1, "structure_from_learned_potential": {"lattice_angstrom": [[11.106, 0.0, 0.0], [0.0, 11.106, 0.0], [0.0, 0.0, 30.421]], "sites_fractional": [["Si", 0.9876, 0.9704, 0.4667], ["Ge", 0.2864, 0.2645, 0.4621], ["Si", 0.0237, 0.5177, 0.4548], ["Ge", 0.2423, 0.7175, 0.4587], ["Si", 0.5253, 0.0171, 0.4528], ["Ge", 0.7394, 0.2246, 0.4544], ["Si", 0.5067, 0.4679, 0.4533], ["Ge", 0.768, 0.7753, 0.4518], ["Si", 0.1324, 0.3722, 0.4148], ["Ge", 0.3836, 0.1259, 0.4104], ["Si", 0.1244, 0.8701, 0.4168], ["Ge", 0.3905, 0.6152, 0.4118], ["Si", 0.6314, 0.3636, 0.4064], ["Ge", 0.8933, 0.1128, 0.4147], ["Si", 0.626, 0.8809, 0.4067], ["Ge", 0.8867, 0.6271, 0.4099], ["Si", 0.0079, 0.2488, 0.3683], ["Ge", 0.2454, 0.9995, 0.3684], ["Si", 0.0076, 0.7543, 0.3655], ["Ge", 0.2501, 0.4989, 0.3662], ["Si", 0.5026, 0.2474, 0.363], ["Ge", 0.7543, 0.0067, 0.3645], ["Si", 0.504, 0.749, 0.3654], ["Ge", 0.7509, 0.5033, 0.3655], ["Si", 0.1223, 0.125, 0.3194], ["Ge", 0.3778, 0.375, 0.3194], ["Si", 0.1223, 0.625, 0.3194], ["Ge", 0.3778, 0.875, 0.3194], ["Si", 0.6223, 0.125, 0.3194], ["Ge", 0.8778, 0.375, 0.3194], ["Si", 0.6223, 0.625, 0.3194], ["Ge", 0.8778, 0.875, 0.3194], ["Si", 0.0027, 0.0, 0.2738], ["Ge", 0.2472, 0.25, 0.2738], ["Si", 0.0027, 0.5, 0.2738], ["Ge", 0.2472, 0.75, 0.2738], ["Si", 0.5027, 0.0, 0.2738], ["Ge", 0.7472, 0.25, 0.2738], ["Si", 0.5027, 0.5, 0.2738], ["Ge", 0.7472, 0.75, 0.2738], ["Si", 0.1223, 0.375, 0.2282], ["Ge", 0.3778, 0.125, 0.2282], ["Si", 0.1223, 0.875, 0.2282], ["Ge", 0.3778, 0.625, 0.2282], ["Si", 0.6223, 0.375, 0.2282], ["Ge", 0.8778, 0.125, 0.2282], ["Si", 0.6223, 0.875, 0.2282], ["Ge", 0.8778, 0.625, 0.2282], ["Si", 0.0027, 0.25, 0.1825], ["Ge", 0.2472, 0.0, 0.1825], ["Si", 0.0027, 0.75, 0.1825], ["Ge", 0.2472, 0.5, 0.1825], ["Si", 0.5027, 0.25, 0.1825], ["Ge", 0.7472, 0.0, 0.1825], ["Si", 0.5027, 0.75, 0.1825], ["Ge", 0.7472, 0.5, 0.1825], ["Si", 0.1223, 0.125, 0.1369], ["Ge", 0.3778, 0.375, 0.1369], ["Si", 0.1223, 0.625, 0.1369], ["Ge", 0.3778, 0.875, 0.1369], ["Si", 0.6223, 0.125, 0.1369], ["Ge", 0.8778, 0.375, 0.1369], ["Si", 0.6223, 0.625, 0.1369], ["Ge", 0.8778, 0.875, 0.1369], ["Si", 0.9982, 0.0025, 0.091], ["Ge", 0.2447, 0.251, 0.0877], ["Si", 0.0053, 0.4945, 0.0897], ["Ge", 0.2441, 0.7525, 0.0901], ["Si", 0.4955, 0.0036, 0.0911], ["Ge", 0.7482, 0.2483, 0.0926], ["Si", 0.4943, 0.5065, 0.091], ["Ge", 0.7461, 0.7533, 0.0913], ["Si", 0.1109, 0.3663, 0.0373], ["Ge", 0.3615, 0.1108, 0.0421], ["Si", 0.1169, 0.8761, 0.045], ["Ge", 0.3727, 0.6321, 0.042], ["Si", 0.6108, 0.3692, 0.0512], ["Ge", 0.8942, 0.1449, 0.045], ["Si", 0.6164, 0.8795, 0.0465], ["Ge", 0.8826, 0.6272, 0.0485], ["Si", 0.0522, 0.2275, 0.9765], ["Ge", 0.2132, 0.9984, 0.9882], ["Si", 0.0114, 0.7366, 0.9991], ["Ge", 0.2223, 0.5245, 0.9951], ["Si", 0.5114, 0.2281, 0.0054], ["Ge", 0.7377, 0.0267, 0.0072], ["Si", 0.5214, 0.7398, 0.9982], ["Ge", 0.7331, 0.508, 0.0108], ["O", 0.0808, 0.6875, 0.5819], ["O", 0.7994, 0.3126, 0.745], ["O", 0.2114, 0.591, 0.7061], ["Lu", 0.0285, 0.5157, 0.5581], ["O", 0.5384, 0.7678, 0.6592], ["Lu", 0.6717, 0.1487, 0.914], ["O", 0.0902, 0.2805, 0.7338], ["O", 0.29, 0.2921, 0.6729], ["Lu", 0.9078, 0.906, 0.6589], ["O", 0.1654, 0.2316, 0.9427], ["Lu", 0.9374, 0.9745, 0.7693], ["O", 0.7792, 0.2271, 0.6386], ["O", 0.908, 0.5983, 0.7743], ["O", 0.3873, 0.793, 0.8556], ["O", 0.1773, 0.8037, 0.7893], ["O", 0.6746, 0.5521, 0.6875], ["O", 0.8291, 0.1013, 0.8767], ["Lu", 0.029, 0.1697, 0.8809], ["O", 0.4275, 0.9073, 0.5815], ["Lu", 0.7606, 0.4515, 0.5342], ["Lu", 0.6163, 0.4236, 0.7397], ["Lu", 0.9561, 0.4082, 0.7641], ["Lu", 0.5549, 0.873, 0.8712], ["Lu", 0.592, 0.9372, 0.6273], ["O", 0.2727, 0.7386, 0.6398], ["O", 0.5545, 0.5845, 0.8901], ["O", 0.6053, 0.802, 0.809], ["O", 0.6274, 0.4364, 0.588], ["Lu", 0.2597, 0.4078, 0.7307], ["Lu", 0.42, 0.1614, 0.7053], ["O", 0.8844, 0.8686, 0.482], ["Lu", 0.3713, 0.6449, 0.9011], ["O", 0.4832, 0.0348, 0.7563], ["O", 0.4223, 0.2885, 0.5842], ["O", 0.0714, 0.9882, 0.8921], ["Lu", 0.2343, 0.3096, 0.6071], ["O", 0.4365, 0.2847, 0.8669], ["O", 0.695, 0.745, 0.5016], ["O", 0.2867, 0.0323, 0.8212], ["O", 0.8065, 0.8129, 0.755], ["O", 0.7803, 0.4872, 0.9563], ["Lu", 0.6975, 0.6491, 0.9241], ["O", 0.1221, 0.022, 0.7523], ["O", 0.4715, 0.0832, 0.6432], ["O", 0.7023, 0.314, 0.88], ["O", 0.492, 0.7729, 0.9472], ["O", 0.3992, 0.3857, 0.4766], ["Lu", 0.4535, 0.4537, 0.55], ["Lu", 0.3979, 0.6667, 0.6914], ["O", 0.94, 0.2526, 0.9425], ["O", 0.2615, 0.4854, 0.5632], ["O", 0.9182, 0.3462, 0.8316], ["O", 0.0575, 0.2081, 0.6251], ["O", 0.9534, 0.5064, 0.6919], ["Lu", 0.1917, 0.869, 0.8542], ["O", 0.5647, 0.0585, 0.8671], ["O", 0.596, 0.2873, 0.7963], ["O", 0.8935, 0.3613, 0.5762], ["Lu", 0.2747, 0.6759, 0.5726], ["O", 0.1804, 0.2801, 0.8545], ["O", 0.8805, 0.9826, 0.5891], ["Lu", 0.4553, 0.1558, 0.8159], ["Lu", 0.18, 0.473, 0.8489], ["O", 0.9532, 0.7986, 0.8486], ["Lu", 0.5811, 0.264, 0.6244], ["O", 0.3174, 0.7483, 0.5087], ["O", 0.4721, 0.636, 0.5742], ["O", 0.6303, 0.6368, 0.9939], ["O", 0.8453, 0.6033, 0.5624], ["Lu", 0.4666, 0.6584, 0.7983], ["O", 0.9451, 0.4624, 0.4942], ["O", 0.6601, 0.8099, 0.5801], ["O", 0.94, 0.7797, 0.9544], ["Lu", 0.8015, 0.1635, 0.5716], ["Lu", 0.9373, 0.3561, 0.6439], ["Lu", 0.8852, 0.9254, 0.9012], ["Lu", 0.6492, 0.6391, 0.6227], ["O", 0.0455, 0.4806, 0.8977], ["O", 0.1118, 0.6409, 0.9777], ["O", 0.0671, 0.0886, 0.9946], ["O", 0.2875, 0.0201, 0.696], ["O", 0.1837, 0.6817, 0.8789], ["O", 0.7673, 0.2644, 0.5095], ["Lu", 0.8696, 0.4063, 0.898], ["Lu", 0.4198, 0.0988, 0.5551], ["O", 0.6259, 0.1431, 0.9886], ["O", 0.9291, 0.0586, 0.7034], ["O", 0.4648, 0.284, 0.9603], ["O", 0.8212, 0.7375, 0.6407], ["O", 0.7277, 0.8083, 0.887], ["Lu", 0.8323, 0.6536, 0.7082], ["Lu", 0.6338, 0.9088, 0.7487], ["O", 0.0074, 0.7611, 0.7004], ["O", 0.0921, 0.4547, 0.6213], ["O", 0.9815, 0.1211, 0.8122], ["O", 0.0954, 0.9552, 0.6388], ["Lu", 0.754, 0.1547, 0.7062], ["O", 0.4178, 0.7787, 0.7451], ["Lu", 0.0721, 0.0566, 0.5805], ["O", 0.6265, 0.1148, 0.4671], ["Lu", 0.3006, 0.9328, 0.7595], ["O", 0.8285, 0.5881, 0.8774], ["O", 0.1237, 0.61, 0.478], ["O", 0.3678, 0.5289, 0.8427], ["Lu", 0.5612, 0.4197, 0.8494], ["O", 0.7527, 0.0569, 0.7708], ["O", 0.2555, 0.092, 0.592], ["Lu", 0.7875, 0.7035, 0.8191], ["Lu", 0.3197, 0.3112, 0.9181], ["Lu", 0.0903, 0.6664, 0.7568], ["O", 0.0366, 0.0314, 0.5104], ["O", 0.4706, 0.9669, 0.4982], ["Lu", 0.0907, 0.6367, 0.6533], ["O", 0.7608, 0.9921, 0.9515], ["O", 0.2914, 0.4947, 0.9422], ["O", 0.5812, 0.2679, 0.6953], ["O", 0.1373, 0.488, 0.783], ["Lu", 0.5155, 0.7938, 0.5326], ["Lu", 0.0061, 0.6627, 0.9002], ["Lu", 0.8342, 0.7905, 0.5572], ["O", 0.2785, 0.1996, 0.5136], ["O", 0.6217, 0.1159, 0.5774], ["Lu", 0.2984, 0.9388, 0.6344], ["O", 0.7065, 0.9719, 0.6825], ["Lu", 0.1627, 0.1768, 0.7923], ["Lu", 0.7823, 0.2127, 0.8158], ["O", 0.4342, 0.5133, 0.7368], ["Lu", 0.1125, 0.117, 0.6902], ["O", 0.3338, 0.2471, 0.7651], ["O", 0.5863, 0.5028, 0.4964], ["O", 0.6307, 0.5506, 0.7973]]}, "structure_after_r2scan": {"lattice_angstrom": [[11.106, 0.0, 0.0], [0.0, 11.106, 0.0], [0.0, 0.0, 30.421]], "sites_fractional": [["Si", 0.9837, 0.9705, 0.4652], ["Ge", 0.2832, 0.2677, 0.4597], ["Si", 0.0201, 0.5186, 0.4545], ["Ge", 0.2385, 0.7194, 0.4574], ["Si", 0.5243, 0.0196, 0.4521], ["Ge", 0.7368, 0.227, 0.4542], ["Si", 0.5018, 0.4705, 0.4523], ["Ge", 0.7625, 0.7761, 0.4508], ["Si", 0.1287, 0.3732, 0.4144], ["Ge", 0.3828, 0.128, 0.4096], ["Si", 0.1221, 0.8705, 0.4163], ["Ge", 0.3878, 0.6185, 0.4114], ["Si", 0.6287, 0.3645, 0.4066], ["Ge", 0.8909, 0.1158, 0.4148], ["Si", 0.6233, 0.8814, 0.4061], ["Ge", 0.8821, 0.6275, 0.4102], ["Si", 0.0064, 0.249, 0.3675], ["Ge", 0.2452, 0.999, 0.3676], ["Si", 0.0052, 0.7533, 0.3652], ["Ge", 0.2493, 0.4983, 0.3658], ["Si", 0.5026, 0.2477, 0.3623], ["Ge", 0.7536, 0.0068, 0.3643], ["Si", 0.5029, 0.7492, 0.3645], ["Ge", 0.7496, 0.5023, 0.3651], ["Si", 0.1223, 0.125, 0.3194], ["Ge", 0.3778, 0.375, 0.3194], ["Si", 0.1223, 0.625, 0.3194], ["Ge", 0.3778, 0.875, 0.3194], ["Si", 0.6223, 0.125, 0.3194], ["Ge", 0.8778, 0.375, 0.3194], ["Si", 0.6223, 0.625, 0.3194], ["Ge", 0.8778, 0.875, 0.3194], ["Si", 0.0027, 0.0, 0.2738], ["Ge", 0.2472, 0.25, 0.2738], ["Si", 0.0027, 0.5, 0.2738], ["Ge", 0.2472, 0.75, 0.2738], ["Si", 0.5027, 0.0, 0.2738], ["Ge", 0.7472, 0.25, 0.2738], ["Si", 0.5027, 0.5, 0.2738], ["Ge", 0.7472, 0.75, 0.2738], ["Si", 0.1223, 0.375, 0.2282], ["Ge", 0.3778, 0.125, 0.2282], ["Si", 0.1223, 0.875, 0.2282], ["Ge", 0.3778, 0.625, 0.2282], ["Si", 0.6223, 0.375, 0.2282], ["Ge", 0.8778, 0.125, 0.2282], ["Si", 0.6223, 0.875, 0.2282], ["Ge", 0.8778, 0.625, 0.2282], ["Si", 0.0027, 0.25, 0.1825], ["Ge", 0.2472, 0.0, 0.1825], ["Si", 0.0027, 0.75, 0.1825], ["Ge", 0.2472, 0.5, 0.1825], ["Si", 0.5027, 0.25, 0.1825], ["Ge", 0.7472, 0.0, 0.1825], ["Si", 0.5027, 0.75, 0.1825], ["Ge", 0.7472, 0.5, 0.1825], ["Si", 0.1223, 0.125, 0.1369], ["Ge", 0.3778, 0.375, 0.1369], ["Si", 0.1223, 0.625, 0.1369], ["Ge", 0.3778, 0.875, 0.1369], ["Si", 0.6223, 0.125, 0.1369], ["Ge", 0.8778, 0.375, 0.1369], ["Si", 0.6223, 0.625, 0.1369], ["Ge", 0.8778, 0.875, 0.1369], ["Si", 0.009, 0.9904, 0.093], ["Ge", 0.241, 0.2546, 0.0877], ["Si", 0.0005, 0.5023, 0.0907], ["Ge", 0.246, 0.7519, 0.0898], ["Si", 0.4925, 0.0064, 0.0922], ["Ge", 0.753, 0.2496, 0.0899], ["Si", 0.4972, 0.5032, 0.0913], ["Ge", 0.7442, 0.7545, 0.0923], ["Si", 0.1068, 0.3776, 0.0396], ["Ge", 0.362, 0.116, 0.0425], ["Si", 0.1244, 0.8778, 0.0418], ["Ge", 0.3739, 0.6271, 0.0434], ["Si", 0.6144, 0.3729, 0.0481], ["Ge", 0.884, 0.103, 0.0466], ["Si", 0.6077, 0.8755, 0.0492], ["Ge", 0.8807, 0.6349, 0.0478], ["Si", 0.0378, 0.251, 0.9792], ["Ge", 0.2376, 0.9999, 0.9874], ["Si", 0.0111, 0.7368, 0.9969], ["Ge", 0.2224, 0.5238, 0.9983], ["Si", 0.5145, 0.2288, 0.0049], ["Ge", 0.7237, 0.0088, 0.0057], ["Si", 0.5165, 0.7377, 0.0007], ["Ge", 0.7352, 0.5146, 0.0096], ["O", 0.0721, 0.6939, 0.5821], ["O", 0.779, 0.3169, 0.7468], ["O", 0.1975, 0.6035, 0.7081], ["Lu", 0.0172, 0.5221, 0.5592], ["O", 0.5265, 0.7732, 0.6572], ["Lu", 0.655, 0.1636, 0.916], ["O", 0.069, 0.2792, 0.7314], ["O", 0.2792, 0.3006, 0.6713], ["Lu", 0.8909, 0.9094, 0.6583], ["O", 0.1646, 0.2205, 0.9554], ["Lu", 0.914, 0.9708, 0.7692], ["O", 0.7663, 0.2332, 0.639], ["O", 0.8928, 0.6013, 0.7748], ["O", 0.3851, 0.8065, 0.8592], ["O", 0.1932, 0.7911, 0.7932], ["O", 0.6575, 0.559, 0.6879], ["O", 0.8056, 0.1031, 0.8776], ["Lu", 0.9991, 0.17, 0.8784], ["O", 0.4144, 0.9109, 0.5802], ["Lu", 0.7511, 0.4564, 0.5344], ["Lu", 0.5964, 0.432, 0.7398], ["Lu", 0.9398, 0.4115, 0.7635], ["Lu", 0.5472, 0.8943, 0.8708], ["Lu", 0.5798, 0.9433, 0.626], ["O", 0.2623, 0.7438, 0.6402], ["O", 0.5408, 0.5808, 0.8976], ["O", 0.5892, 0.8196, 0.8091], ["O", 0.6163, 0.4406, 0.5876], ["Lu", 0.2412, 0.4142, 0.7278], ["Lu", 0.4025, 0.1699, 0.7046], ["O", 0.8792, 0.8698, 0.48], ["Lu", 0.3583, 0.6573, 0.905], ["O", 0.4643, 0.048, 0.7574], ["O", 0.4102, 0.2923, 0.5832], ["O", 0.0523, 0.9943, 0.892], ["Lu", 0.2216, 0.3133, 0.6065], ["O", 0.3849, 0.3225, 0.8627], ["O", 0.687, 0.7516, 0.5006], ["O", 0.2733, 0.0394, 0.8193], ["O", 0.782, 0.8141, 0.7532], ["O", 0.7814, 0.4955, 0.9551], ["Lu", 0.6907, 0.6536, 0.9235], ["O", 0.1022, 0.011, 0.7527], ["O", 0.4558, 0.0862, 0.6431], ["O", 0.6866, 0.3257, 0.8807], ["O", 0.4778, 0.779, 0.9515], ["O", 0.3924, 0.3906, 0.4754], ["Lu", 0.443, 0.4574, 0.549], ["Lu", 0.389, 0.6719, 0.691], ["O", 0.9398, 0.2788, 0.9408], ["O", 0.2517, 0.49, 0.5632], ["O", 0.9004, 0.3405, 0.8306], ["O", 0.0445, 0.2097, 0.6243], ["O", 0.9394, 0.5079, 0.6931], ["Lu", 0.1878, 0.8852, 0.8555], ["O", 0.5367, 0.0838, 0.8704], ["O", 0.5735, 0.2994, 0.7981], ["O", 0.8819, 0.3698, 0.5774], ["Lu", 0.266, 0.6809, 0.5726], ["O", 0.1553, 0.2572, 0.8548], ["O", 0.8672, 0.9881, 0.5886], ["Lu", 0.4296, 0.1716, 0.8155], ["Lu", 0.1955, 0.4424, 0.8446], ["O", 0.9403, 0.8073, 0.8418], ["Lu", 0.5685, 0.2702, 0.6243], ["O", 0.3107, 0.7507, 0.5078], ["O", 0.463, 0.6395, 0.5735], ["O", 0.6316, 0.6439, 0.9943], ["O", 0.8355, 0.6106, 0.5606], ["Lu", 0.4448, 0.6841, 0.8005], ["O", 0.9433, 0.4648, 0.4947], ["O", 0.6509, 0.816, 0.5792], ["O", 0.9396, 0.7753, 0.9515], ["Lu", 0.7906, 0.1691, 0.5725], ["Lu", 0.9279, 0.3596, 0.6449], ["Lu", 0.8704, 0.9254, 0.8988], ["Lu", 0.6379, 0.6445, 0.622], ["O", 0.051, 0.4925, 0.8858], ["O", 0.1102, 0.6349, 0.9811], ["O", 0.0048, 0.1265, 0.0058], ["O", 0.2698, 0.028, 0.6959], ["O", 0.1806, 0.7295, 0.8951], ["O", 0.7623, 0.2688, 0.5094], ["Lu", 0.8642, 0.4179, 0.8934], ["Lu", 0.4084, 0.1028, 0.5541], ["O", 0.6318, 0.1429, 0.9933], ["O", 0.911, 0.0599, 0.7033], ["O", 0.4789, 0.2647, 0.9546], ["O", 0.811, 0.739, 0.6407], ["O", 0.714, 0.8114, 0.8847], ["Lu", 0.8188, 0.6564, 0.7082], ["Lu", 0.6102, 0.9137, 0.7461], ["O", 0.993, 0.7664, 0.7029], ["O", 0.082, 0.4611, 0.6228], ["O", 0.958, 0.117, 0.8111], ["O", 0.0816, 0.9554, 0.6381], ["Lu", 0.7383, 0.16, 0.7061], ["O", 0.4174, 0.793, 0.7421], ["Lu", 0.0603, 0.057, 0.5801], ["O", 0.6287, 0.113, 0.4666], ["Lu", 0.2877, 0.9372, 0.7584], ["O", 0.818, 0.5956, 0.8751], ["O", 0.1211, 0.6122, 0.4761], ["O", 0.3533, 0.5572, 0.8432], ["Lu", 0.541, 0.4364, 0.8504], ["O", 0.7312, 0.0603, 0.7702], ["O", 0.2431, 0.097, 0.591], ["Lu", 0.7658, 0.7078, 0.8167], ["Lu", 0.3136, 0.3014, 0.9246], ["Lu", 0.0798, 0.6711, 0.7599], ["O", 0.0305, 0.0292, 0.5098], ["O", 0.467, 0.9712, 0.4974], ["Lu", 0.0799, 0.6476, 0.6543], ["O", 0.742, 0.9853, 0.9495], ["O", 0.2876, 0.4853, 0.9457], ["O", 0.5659, 0.2738, 0.6954], ["O", 0.1253, 0.485, 0.7829], ["Lu", 0.5067, 0.7976, 0.5318], ["Lu", 0.0042, 0.6722, 0.8923], ["Lu", 0.8242, 0.7974, 0.5553], ["O", 0.275, 0.1997, 0.5106], ["O", 0.6102, 0.1228, 0.5772], ["Lu", 0.2871, 0.9449, 0.6342], ["O", 0.6915, 0.9774, 0.6812], ["Lu", 0.1381, 0.1725, 0.7905], ["Lu", 0.7565, 0.217, 0.8148], ["O", 0.4165, 0.5126, 0.7331], ["Lu", 0.0924, 0.1149, 0.6898], ["O", 0.3093, 0.2576, 0.7652], ["O", 0.579, 0.5068, 0.4957], ["O", 0.6065, 0.5659, 0.7989]]}, "definitions": "The barrier for holes is the channel's valence edge less the insulator's, and that for electrons is the insulator's conduction edge less the channel's. By our own rule, the glass's valence edge passes over one filled level for every 20 anions, which in oxides usually puts it 0.2 to 0.7 eV under the highest, and with nitrogen can put it further. Its conduction edge passes over up to as many empty levels that are spread over fewer than ten atoms.", "run_times": ["r²SCAN and HSE06 on the channel's crystal in our DFT code (8 atoms): 40 s on 16 vCPUs (AMD EPYC).", "melt, quench and vibrations of the glass with PET-MAD, 6 runs (100 atoms): 776 to 1,995 s each on 4 vCPUs (AMD EPYC, Intel Xeon).", "r²SCAN relaxation of the glass in our DFT code, 6 runs (100 atoms): 135 to 831 s each on 16 vCPUs (AMD EPYC).", "levels of the glass in our DFT code, once with HSE06 and twice with dielectric-dependent PBE0, 6 runs (100 atoms): 531 to 915 s each on 16 vCPUs (AMD EPYC, Intel Xeon).", "melt and quench of the insulator on the channel with PET-MAD, 10 runs (219 atoms): 887 to 3,743 s each on 16 vCPUs (AMD EPYC, Intel Xeon).", "r²SCAN relaxation of the stack in our DFT code, 10 runs (219 atoms): 185 to 736 s each on 16 vCPUs (AMD EPYC, Intel Xeon)."]}